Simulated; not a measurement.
{"formula": "Zr6RhZn", "space_group": "R-3", "property": "relaxed structure and formation energy", "method": {"name": "r²SCAN", "program": "dft", "known_error": "On alloys and other crystals with few anions or none in our tests, it missed measured formation enthalpies by 0.05 eV per atom and volumes by 1.5% on average. Its competing phases and elements may have used any of our builds. Put on one zero, their energies agreed within 0.13 meV per atom in nine of ten, but about one magnetic run in fifty ended in another state."}, "notes": ["A learned potential took the relaxation's first steps, and DFT finished it. No distortion of lower symmetry was looked for, except any that an order of spins or orbitals brings, so the crystal may be unstable against one.", "The hull is built from a list of measured and predicted phases of these elements, in the same method. Most of those were relaxed by a learned potential and then loosely by DFT, which in a few left the potential's cell as it was.", "In our tests the cohesive energies of 22 transition metals missed by 0.4 eV per atom on average, and a compound carries its elements' errors in proportion.", "The states at the Fermi level are averaged over about 0.1 eV.", "The formation energy is relative to ω-Zr (lower in r²SCAN than its usual form), fcc Rh and hcp Zn.", "Our list of phases has no other structure of this formula, so none was compared."], "structure": {"cell": {"a": 7.994, "c": 8.885}, "sites": [["Zr", "18f", 0.0085, 0.2412, 0.2348], ["Rh", "3a", 0, 0, 0], ["Zn", "3b", 0, 0, 0.5]], "relaxed_in": "r²SCAN", "before_relaxation": {"source": "a calculated one from the Alexandria database", "space_group": "R-3", "cell": {"a": 7.968, "c": 9.006}, "sites": [["Zr", "18f", 0.007, 0.2425, 0.2388], ["Rh", "3a", 0, 0, 0], ["Zn", "3b", 0, 0, 0.5]]}}, "values": {"formation_energy_eV_per_atom": -0.223, "energy_above_hull_meV_per_atom": 84, "cohesive_energy_eV_per_atom": 5.36, "band_gap_eV": 0.0, "states_at_fermi_level_per_eV_per_atom": 1.09, "unenhanced_sommerfeld_coefficient_mJ_per_K2_per_mol_of_atoms": 2.57, "density_g_per_cm3": 7.25, "volume_Å3_per_atom": 20.49, "magnetic_order": "none", "dimensions_of_bonding": 3, "is_polar": false, "nearest_neighbours_Å": {"Zr–Zr": 2.72, "Zr–Rh": 2.82, "Zr–Zn": 3.02}, "neighbours": {"Zr": "10 Zr (2 at 2.72 to 2.81 and 8 at 3.25 to 3.62 Å), 2 Rh at 2.82 and 3.28 Å and 2 Zn at 3.02 and 3.14 Å", "Rh": "12 Zr (6 at 2.82 and 6 at 3.28 Å) [distorted icosahedron]", "Zn": "12 Zr (6 at 3.02 and 6 at 3.14 Å) [icosahedron]"}, "lowest_mixture_of_other_formulas": [{"formula": "Zr4RhZn", "space_group": "P4/mmm", "share_of_atoms": 0.75, "formation_energy_eV_per_atom": -0.409, "structure_is_by_analogy": true}, {"formula": "Zr", "share_of_atoms": 0.25}], "energy_above_that_mixture_meV_per_atom": 84}, "notes_on_the_results": {"notes": ["No lower state came from starting with parallel or opposed spins. The first, coarse run had moments, which died in the relaxation."]}, "run_times": {"relaxation_and_ground_state": ["The learned potential PET-MAD, first guess at the structure, which DFT may not use (8 atoms): 12 s on 4 vCPUs (AMD EPYC).", "r²SCAN single point, 9 runs (8 atoms): from 9 s (196 k-points, light settings) to 27 s (648 k-points) on 4 vCPUs (AMD EPYC), summing to 2.5 min.", "r²SCAN single point, 8 runs (spin-polarised, light settings): from 9 s (16 atoms, 98 k-points) to 16 s (8 atoms, 196 k-points) on 16 vCPUs (AMD EPYC), summing to 97 s.", "r²SCAN relaxation (8 atoms, 250 k-points, spin-polarised, 7 steps): 23 s on 16 vCPUs (AMD EPYC).", "r²SCAN single point with band energies (8 atoms, 275 k-points, bands at 266 k-points): 11 s on 16 vCPUs (AMD EPYC).", "Together these used 46 vCPU-minutes."]}}